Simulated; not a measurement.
{"property": "formation energy and charge levels of a defect in a 2D semiconductor or insulator", "host": "monolayer InSe (GaSe type)", "formula": "InSe", "defect": "an interstitial of Li inside the layer", "symbol": "Li_i", "series": ["Interstitials in monolayer InSe, with what is put in changing", "Monolayers with Li as an interstitial, with the host changing"], "method": "Plane-wave PAW DFT in our DFT code, on a free-standing monolayer that repeats only in its plane, with no symmetry and no vibrations. r²SCAN+rVV10 made 79 rough relaxations in a cell of 36 sites at one k-point, from different sites, remade bonds, random moves and net spins, and from the lowest neutral shapes among 120 relaxations in a learned potential. The search had no starts from the learned potential PET-MAD. In 3,051 other cases its starts gave a neutral form over 0.1 eV (4% of a typical gap) below the other first starts' in 1.0%, and such a form of another defect in 2.4%. That test covered only neutral states. r²SCAN+rVV10 relaxed the lowest few at each charge in the main cell of 144 sites at Γ, and HSE06, which has no dispersion here, relaxed the lowest few of those, and each charge's shape at the next. r²SCAN+rVV10 also tried HSE06's lowest. rev-vdW-DF2 relaxed only r²SCAN+rVV10's lowest, or failing that HSE06's. Each of these three functionals has its own lattice, which is held. Forces were brought under 0.025 eV/Å. The charges from −2 to +2 were tried. The screened hybrid is a single point on HSE06's structure. It is r²SCAN with a share of exact exchange that follows the sheet's calculated screening, from 14% at short range to 100% at long range. Spin–orbit coupling is only in the values that name it, which are single points with any moment along the normal. Each listed charge's lowest state in the main cell was tested by our DFT code's search for lower electronic states. A charged cell is corrected to a lone defect by our own form of the dielectric-slab correction (after Komsa and others, Phys. Rev. X 4, 031044), with r²SCAN+rVV10's static polarisabilities and the far atoms' potentials. The large cell has 256 sites.", "lab_check_and_known_error": "This kind missed its lab check for levels, sites and ionisation energies, and passed it for the type of doping. The levels were measured by tunnelling in Mo and W dichalcogenides on substrates, while these sheets are free, and are themselves uncertain by 0.1 to 0.35 eV. With spin–orbit shifts added, HSE06's one-electron levels missed 21 measured depths by 0.30 eV on average (14% of the gap, against a mark of 10%), mostly by being shallower, and ordered 87% of clearly different pairs rightly. Its charge transition levels missed 12 by 0.29 eV (15%), the screened hybrid's by 0.27 (14%), and both ordered only 55% rightly. HSE06 had the measured type of doping in 24 of 26 cases, and the site, shape or spin in 10 of 14, some of them measured on thicker crystals, and two hosts' ionisation energies missed by 3% on average. Before doubtful measurements were set aside those were 25 of 29, 10 of 15 and, for three hosts, 6%. No formation energy was checked against a measurement. In r²SCAN+rVV10, and mostly in Mo and W dichalcogenides, a cell about twice as large moved formation energies and levels by 0.02 eV on average (under 1% of the mean energy or gap), though a shallow carrier's can move by 0.2. In that functional VASP repeated 49 formation energies to 0.02 eV on average (0.7% of their mean size), and 99 levels to under 0.01 eV (0.3% of the gap). In 59 cases from across this kind, a search with three times the starts found an HSE06 state that was over 0.1 eV lower (4% of a typical gap) at 10 of 195 charges, by up to 0.85 eV, though at none in a Mo or W dichalcogenide.", "definitions": "A defect counts as named while its guests stay near their sites and no other atom leaves its own by most of a bond. Other defects of the same atoms, such as swaps, weren't searched in full. Charge transition levels are thermodynamic, between the lowest shapes and spins found at each charge, and include the weakly screened energy of charging a sheet in vacuum. Of the band gaps, only the screened hybrid's and G₀W₀'s have that energy too, so a level just beyond another method's edge (a negative depth) can be inside a free sheet's gap. The screened hybrid's depths can be a few tenths of an eV too large, as its gap is mostly wider than G₀W₀'s and lacks spin–orbit coupling. A substrate or a dielectric would narrow the gap, and make donors and acceptors shallower. A carrier spreads over the cell if its mean weight on the outer half of the atoms is over 60% of that on all. A charge that is only such a carrier isn't counted, and a method that doesn't hold a charge has no value for its levels. A defect that is positive at mid-gap acts as a donor, and one that is negative as an acceptor, while a neutral one may still be a deep trap. There two charges are given where a level lies within 0.1 eV, and a neutral defect's spread carrier counts as given up. The screening length is 2π times the in-plane polarisability. One-electron levels are Kohn–Sham eigenvalues above that method's valence band, aligned by the far atoms with no charge correction. They're among the ten bands on either side of the last filled one, less those that spread over the cell. Without spin or spin–orbit coupling each holds two electrons. HSE06's solid reservoirs have r²SCAN+rVV10's cells, which are scaled to its own minimum unless they hold layers, chains or molecules. In a limit that is rich in one of the host's elements, the monolayer sets the other's, and no further compound is considered. A method in which the monolayer is unstable against its elements has no such limits. Heights count from the bent sheet, and nearest atoms are in Å from the defect's middle, with z along the normal. Moments are Hirshfeld's. A small v is a vacancy.", "notes": ["In HSE06 and r²SCAN+rVV10 neutral Li_i is metastable, since the same atoms are lower as another defect, which is described at the end. No barrier between them was calculated, and no other neutral value is of that form.", "At the charge +2, r²SCAN+rVV10 didn't hold a further hole at the defect.", "At the charge -2, r²SCAN+rVV10 didn't hold a further electron at the defect.", "In the screened hybrid the charge -1 is stable over less than 0.15 eV, which is within the method's error."], "host_values": {"lattice_constants_Å": {"HSE06": [4.039], "r²SCAN+rVV10": [4.007], "rev-vdW-DF2": [4.049]}, "bonds_in_HSE06_Å": {"In–Se": [2.65], "In–In": [2.8]}, "band_gap_eV": {"HSE06": 2.27, "screened hybrid": 3.18, "r²SCAN+rVV10": 2.07, "rev-vdW-DF2": 1.46, "r²SCAN+rVV10 with spin–orbit coupling": 2.05, "G₀W₀ from r²SCAN, on HSE06's structure": 3.02}, "valence_band_from_the_vacuum_eV": {"HSE06": -6.43, "screened hybrid": -6.95, "r²SCAN+rVV10": -6.27, "rev-vdW-DF2": -6.16, "r²SCAN+rVV10 with spin–orbit coupling": -6.24}, "static_screening_length_in_r²SCAN+rVV10_Å": 40.1, "carriers_trapped_by_the_perfect_sheet": {"about": "In the same cells and methods, the sheet with no defect was searched for a pair of holes or of electrons that traps itself, from joined atoms and broken bonds, and in HSE06 for a single carrier, from a few distortions. A positive depth means that they are lower trapped than in the band, and a negative one that the state is metastable. No barrier to trapping was calculated, and none of this was checked against a measurement.", "states": [{"carriers": "a hole", "structure_in_HSE06": "No bond is made or broken. The largest moment is 0.09 μB, on Se.", "transition": "(+1/0)", "above_the_valence_band_eV": {"HSE06": -0.24, "screened hybrid": 0.2}}, {"carriers": "two holes", "structure_in_HSE06": "One In lies 1.09 Å outwards from a site of In, with 3 Se at 2.52 Å. One In lies 1.09 Å outwards from a site of In, with 3 Se at 2.52 Å. Those two sites are 2.80 Å apart, one above the other.", "transition": "(+2/0)", "above_the_valence_band_eV": {"HSE06": -0.41, "screened hybrid": -0.05, "r²SCAN+rVV10": -0.74}}]}, "formation_energy_eV_per_formula_unit": {"HSE06": -1.29, "r²SCAN+rVV10": -1.2, "rev-vdW-DF2": -0.89}}, "formation_energy_when_neutral_eV": {"caution": "Some of these results are doubtful; see the notes after them.", "from bcc Li": {"HSE06": 0.45, "r²SCAN+rVV10": 0.47, "rev-vdW-DF2": 0.02, "r²SCAN+rVV10 in the large cell": 0.5}, "notes_on_the_results": {"caution": ["A carrier spreads over the cell, so this value depends on the cell's size. In r²SCAN+rVV10 it moves by +0.31 eV from Γ to the zone's boundary. At the charge 0 the same atoms were 0.6 eV lower as another defect, in HSE06, which isn't counted."]}}, "energy_released_as_the_free_neutral_atom_joins_the_sheet_eV": {"HSE06": 1.1, "r²SCAN+rVV10": 1.15, "rev-vdW-DF2": 1.54, "r²SCAN+rVV10 in the large cell": 1.12}, "charge_with_the_Fermi_level_at_mid_gap": {"HSE06": "+1", "screened hybrid": "+1", "r²SCAN+rVV10": "+1", "rev-vdW-DF2": "+1"}, "charges_stable_within_the_gap": {"HSE06": [1, 0], "screened hybrid": [1, 0, -1]}, "charge_transition_levels": [{"transition": "(+1/0)", "caution": "Some of these results are doubtful; see the notes after them.", "from_the_vacuum_eV": {"HSE06": -4.56, "screened hybrid": -4.53, "r²SCAN+rVV10": -4.58, "rev-vdW-DF2": -5.06, "r²SCAN+rVV10 with spin–orbit coupling": -4.57, "r²SCAN+rVV10 in the large cell": -4.55}, "above_the_valence_band_eV": {"HSE06": 1.88, "screened hybrid": 2.42, "r²SCAN+rVV10": 1.69, "rev-vdW-DF2": 1.1, "r²SCAN+rVV10 with spin–orbit coupling": 1.67, "r²SCAN+rVV10 in the large cell": 1.72}, "below_the_conduction_band_eV": {"HSE06": 0.39, "screened hybrid": 0.76, "r²SCAN+rVV10": 0.38, "rev-vdW-DF2": 0.36, "r²SCAN+rVV10 with spin–orbit coupling": 0.38, "r²SCAN+rVV10 in the large cell": 0.35}, "notes_on_the_results": {"caution": ["A carrier spreads over the cell, so this is a shallow, band-like level whose depth is mostly set by the cell's size, above all in the screened hybrid. In r²SCAN+rVV10 it moves by +0.31 eV from Γ to the zone's boundary. At the charge +1 the same atoms were 0.6 eV lower as another defect, in r²SCAN+rVV10's rough search, which isn't counted. At the charge 0 the same atoms were 0.6 eV lower as another defect, in HSE06, which isn't counted."]}}, {"transition": "(0/-1)", "caution": "Some of these results are doubtful; see the notes after them.", "from_the_vacuum_eV": {"HSE06": -3.75, "screened hybrid": -3.88, "r²SCAN+rVV10": -3.82, "r²SCAN+rVV10 with spin–orbit coupling": -3.82, "r²SCAN+rVV10 in the large cell": -3.84}, "above_the_valence_band_eV": {"HSE06": 2.68, "screened hybrid": 3.06, "r²SCAN+rVV10": 2.45, "r²SCAN+rVV10 with spin–orbit coupling": 2.42, "r²SCAN+rVV10 in the large cell": 2.43}, "below_the_conduction_band_eV": {"HSE06": -0.41, "screened hybrid": 0.12, "r²SCAN+rVV10": -0.38, "r²SCAN+rVV10 with spin–orbit coupling": -0.37, "r²SCAN+rVV10 in the large cell": -0.36}, "notes_on_the_results": {"caution": ["A carrier spreads over the cell at one of the two charges, so this value depends on the cell's size. In r²SCAN+rVV10 it moves by -0.28 eV from Γ to the zone's boundary. At the charge -1 the carrier is lower when spread over the cell in HSE06 and r²SCAN+rVV10, where a higher state that holds it is counted. At the charge 0 the same atoms were 0.6 eV lower as another defect, in HSE06, which isn't counted. At the charge -1 the same atoms were 0.6 eV lower as another defect, in r²SCAN+rVV10's rough search, which isn't counted."]}}], "agreement_of_the_methods": "HSE06, r²SCAN+rVV10 and rev-vdW-DF2 agree on the sign of the formation energy from the elements, and span 0.45 eV, or 96% of the largest. HSE06, screened hybrid, r²SCAN+rVV10 and rev-vdW-DF2 agree on its charge at mid-gap. From the vacuum, the 4 functionals' (+1/0) levels span 0.53 eV, or 23% of HSE06's gap. From the vacuum, the 3 functionals' (0/-1) levels span 0.13 eV, or 6% of HSE06's gap.", "states": [{"charge": 1, "method": "HSE06", "net_spin_μB": 0, "structure": "One Li lies in the sheet's middle plane, in line with a site of Se along the normal, with 2 Se at 2.49 Å and 6 In at 2.88 Å.", "Bader_charges_e": ["Li +0.85"], "one_electron_levels_in_the_gap_eV": {"HSE06": [], "r²SCAN+rVV10 with spin–orbit coupling": []}, "charge_correction_eV": 0.68, "nearest_atoms": ["Li 0.00 0.00 0.00", "Se 0.00 0.00 2.49", "Se 0.00 0.00 -2.49", "In -2.16 1.25 1.43", "In -2.16 1.25 -1.43", "In 0.00 -2.50 1.43", "In 0.00 -2.50 -1.43", "In 2.16 1.25 1.43", "In 2.16 1.25 -1.43"]}, {"charge": 0, "method": "HSE06", "net_spin_μB": 1, "structure": "One Li lies in the sheet's middle plane, in line with a site of Se along the normal, with 2 Se at 2.48 Å and 6 In at 2.88 Å.", "Bader_charges_e": ["Li +0.85"], "electrons_spread_over_the_cell": 1, "one_electron_levels_in_the_gap_eV": {"HSE06": [], "r²SCAN+rVV10 with spin–orbit coupling": []}, "nearest_atoms": ["Li 0.00 0.00 0.00", "Se -0.01 0.00 -2.49", "Se 0.00 0.00 2.48", "In 2.16 1.25 1.43", "In 2.16 1.25 -1.44", "In -0.01 -2.50 -1.44", "In -0.01 -2.50 1.43", "In -2.17 1.25 1.43", "In -2.17 1.25 -1.44"]}, {"charge": -1, "method": "HSE06", "net_spin_μB": 0, "structure": "One In lies 0.48 Å inwards and 1.27 Å sideways from a site of In, with 2 Se at 2.76 Å and 3 In at 2.85 and 3.16 (×2) Å. From it, that site's other neighbours are 1 Se at 3.86 Å. One Li lies 0.06 Å from the sheet's middle plane, with 2 Se at 2.43 and 2.78 Å and 5 In at 2.63, 2.96 (×2) and 3.04 (×2) Å.", "Bader_charges_e": ["In +0.36", "Li +0.85"], "one_electron_levels_in_the_gap_eV": {"HSE06": ["0.01: filled, 67% on Se, 33% on In", "0.05: filled, 66% on Se, 34% on In", "0.11: filled, 65% on Se, 33% on In", "1.70: filled, 53% on In, 41% on Se, 6% on Li"], "r²SCAN+rVV10 with spin–orbit coupling": ["0.04 (×4): filled", "0.11 (×2): filled", "1.60 (×2): filled"]}, "charge_correction_eV": 0.67, "nearest_atoms": ["In 1.29 0.75 -0.91", "Li -1.49 -0.86 -0.01", "Se -1.79 -1.03 -2.42", "In 0.26 0.15 1.67", "Se 0.20 2.52 -2.72", "Se 2.28 -1.08 -2.72", "Se -2.05 -1.19 2.69", "In -3.91 0.09 -1.42", "In -1.88 -3.44 -1.42", "In -3.98 0.11 1.42", "In -1.89 -3.50 1.42", "In 4.33 0.08 -1.50", "In 2.24 3.70 -1.50", "In 4.23 0.12 1.30", "In 2.22 3.61 1.30", "Se 4.29 2.48 -2.69", "In 2.20 -3.31 -1.39", "In -1.76 3.56 -1.39"], "next_states_found": [{"higher_by_eV": {"HSE06": 0.05}, "net_spin_μB": 0, "structure": "One Li lies 1.19 Å from the sheet's middle plane, in a hollow, with 2 Se at 2.54 Å and 4 In at 2.66 and 2.81 (×3) Å. The sheet bends by 0.2 Å across the cell."}]}], "lowest_neutral_shapes_of_the_search": [{"method": "r²SCAN+rVV10, roughly, in the small cell", "above_the_lowest_eV": 0.0, "net_spin_μB": 1, "structure": "One Li lies 0.05 Å from the sheet's middle plane, in line with a site of Se along the normal, with 2 Se at 2.48 and 2.62 Å and 6 In at 2.67, 2.87 (×3), 2.89 and 3.03 Å."}, {"method": "r²SCAN+rVV10, roughly, in the small cell", "above_the_lowest_eV": 0.11, "net_spin_μB": 1, "structure": "One Li lies in the sheet's middle plane, in line with a site of Se along the normal, with 2 Se at 2.51 and 2.56 Å and 6 In at 2.79 (×2), 2.82 (×2), 2.90 and 2.98 Å."}, {"method": "r²SCAN+rVV10, roughly, in the small cell", "above_the_lowest_eV": 0.33, "net_spin_μB": 1, "structure": "One Li lies 1.02 Å from the sheet's middle plane, in a hollow, with 5 In at 2.66 (×2), 2.68, 3.15 and 3.19 Å and 3 Se at 2.67, 2.72 and 2.75 Å."}], "the_same_neutral_atoms_as_another_defect": {"lower_by_eV": {"HSE06": 0.59, "r²SCAN+rVV10": 0.66}, "method": "HSE06", "net_spin_μB": 1, "structure": "One Li lies 1.17 Å beyond the sheet's outer plane of atoms, in a hollow, with 3 Se at 2.58 Å."}, "run_times": ["r²SCAN+rVV10 single point in our DFT code (36 atoms): 12 s on 4 vCPUs (AMD EPYC).", "r²SCAN+rVV10 rough relaxations of the search, up to eight in turn, in our DFT code, 16 runs (37 atoms): 116 to 2,256 s each on 4 vCPUs (AMD EPYC 9755).", "relaxations with a learned potential, and not DFT (37 atoms): 4 s on one shared H100.", "r²SCAN+rVV10 single point in our DFT code, 5 runs (144 to 145 atoms): 79 to 268 s each on 16 vCPUs (AMD EPYC, AMD EPYC 9755, Intel Xeon 6975P-C).", "r²SCAN+rVV10 relaxation in our DFT code, 14 runs (145 atoms): 229 to 1,169 s each on 16 vCPUs (AMD EPYC 9755, Intel Xeon 6975P-C).", "HSE06 single point in our DFT code (144 atoms): 15 s on one H200.", "HSE06 relaxation in our DFT code, 9 runs (145 atoms): 15 to 45 s each on one H100.", "r²SCAN+rVV10 search for a lower electronic state in our DFT code, 3 runs (145 atoms): 532 to 892 s each on 16 vCPUs (AMD EPYC 9755).", "HSE06 search for a lower electronic state in our DFT code, 5 runs (145 atoms): 49 to 67 s each on one H100.", "screened hybrid single point in our DFT code (144 atoms): 53 s on one H200.", "screened hybrid single point with a search for a lower electronic state in our DFT code, 3 runs (145 atoms): 76 to 160 s each on one H100.", "rev-vdW-DF2 single point in our DFT code (144 atoms): 48 s on 16 vCPUs (AMD EPYC).", "rev-vdW-DF2 relaxation with a search for a lower electronic state in our DFT code, 3 runs (145 atoms): 187 to 652 s each on 16 vCPUs (AMD EPYC 9755).", "r²SCAN+rVV10 spin–orbit single point in our DFT code (144 atoms): 18 s on one H200.", "r²SCAN+rVV10 spin–orbit single point with a search for a lower electronic state in our DFT code, 3 runs (145 atoms): 23 to 57 s each on one H100.", "r²SCAN+rVV10 single point in our DFT code (256 atoms): 119 s on 32 vCPUs (AMD EPYC).", "r²SCAN+rVV10 relaxation in our DFT code, 3 runs (257 atoms): 21 to 39 s each on one H100.", "r²SCAN+rVV10 search for a lower electronic state in our DFT code, in which at least one calculation stopped for want of memory, 2 runs (145 atoms): 395 to 425 s each on 16 vCPUs (AMD EPYC 9755).", "r²SCAN+rVV10 search for a lower electronic state in our DFT code, 2 runs (145 atoms): 18 s each on one H100."]}